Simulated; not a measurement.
{"formula": "Au2PoS", "space_group": "Cm", "property": "Mössbauer parameters", "of": {"nucleus": "197Au"}, "method": {"name": "r²SCAN+rVV10", "program": "dft", "known_error": "Those of linear gold(I) were 11 to 38% too small, and those of square-planar gold(III) up to 1.9 mm/s off, most of all where the measured one is near zero."}, "notes": ["Spin–orbit coupling is left out, which can move the gradients at and beside Au and Po. In our tests it moved some heavy elements' by next to nothing, and Bi's in Bi₂Se₃ by over half.", "The remaining notes are on the crystal's structure and ground state.", "Nearly all the compounds of Po from which the hull is built are copies of like elements' compounds, so a missing competing phase is likelier than usual."], "values": {"sites": {"Au1": {"isomer_shift_mm_per_s": null, "quadrupole_splitting_mm_per_s": 2.92, "Vzz_1e21_V_per_m2": 26.9, "asymmetry": 0.37, "Vzz_axis": "at 89° to its shortest bond (to S)"}, "Au2": {"isomer_shift_mm_per_s": null, "quadrupole_splitting_mm_per_s": -4.74, "Vzz_1e21_V_per_m2": -44.7, "asymmetry": 0.01, "Vzz_axis": "towards a neighbouring S"}}}, "structure": {"cell": {"a": 8.212, "b": 3.832, "c": 6.528, "beta": 107.92}, "sites": [["Au", "2a", 0, 0, 0], ["Au", "2a", 0.5049, 0, 0.5474], ["Po", "2a", 0.6887, 0, 0.2702], ["S", "2a", 0.3486, 0, 0.7926]], "relaxed_in": "r²SCAN+rVV10", "starting_structure": "a guess, made by putting other elements into another crystal's structure, with its cell estimated from like compounds, by learned potentials and a fit to DFT's volumes"}, "ground_state": {"method": "r²SCAN+rVV10", "program": "dft", "energy_above_hull_meV_per_atom": 46, "magnetic_order": "none"}, "notes_on_the_results": {"notes": ["The parameters are for atoms at rest. Velocities are for the γ ray of 77.3 keV. The splitting has the sign of eQVzz, for the ground level's tabulated quadrupole moment Q of +547 mb (Stone, IAEA, INDC(NDS)-0833, 2021). A site's number counts its element's sites in the structure's order.", "At Au1 the isomer shift comes out as +1.92 mm/s.", "At Au2 the isomer shift comes out as +2.41 mm/s.", "By Löwdin's projections in the DFT code, Au1's d orbitals hold 9.56 electrons, and dxy + dx²−y² − (dxz + dyz)/2 − dz² is −0.28, with z along the axis of Vzz; Au2's d orbitals hold 9.69 electrons, and dxy + dx²−y² − (dxz + dyz)/2 − dz² is +0.19, with z along the axis of Vzz. These counts move charge from anions to cations, so they compare only between sites with like neighbours, and to about 0.03 electron. A positive imbalance makes Vzz more positive, but uneven p orbitals, which aren't counted, often outweigh it.", "The isomer shift is against a source in Pt, from the density at the nucleus by a straight line that is fitted to the measured shifts of 12 sites. It misses those by nearly a fifth of their range, so the shift isn't given as a value."]}, "run_times": {"this_property": ["r²SCAN+rVV10 single point with electric field gradients (4 atoms, 11,264 k-points): 2.5 min on 16 vCPUs (Intel Xeon).", "r²SCAN+rVV10 single point with electric field gradients on a coarser k-mesh as a check (4 atoms, 4,224 k-points): 1.7 min on 4 vCPUs (Intel Xeon).", "r²SCAN+rVV10 single point (4 atoms, 2,304 k-points): 42 s on 16 vCPUs (Intel Xeon).", "Together these used 58 vCPU-minutes."]}}